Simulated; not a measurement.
{"formula": "RbNa2VO4", "space_group": "I-42m", "property": "electric field gradients and quadrupole couplings", "method": {"name": "r²SCAN", "program": "dft", "known_error": "In our tests on 74 crystals, 83 quadrupole couplings of various elements lay typically 10% from the measured ones, and within 25% four times in five, though small ones can be far off."}, "notes": ["The gradients are for atoms at rest. Vzz is the tensor's principal value of largest size. A coupling is the size of eQVzz/h, for the isotope's tabulated quadrupole moment Q (Stone, IAEA, INDC(NDS)-0833, 2021).", "The remaining notes are on the crystal's structure and ground state.", "In a chromate or an alkali metal's vanadate, the gap in r²SCAN can be too wide, as four were by 15 to 23% in our tests."], "values": {"sites": {"Rb": {"Vzz_1e21_V_per_m2": -1.34, "asymmetry": 0.0, "isotope": "87Rb", "quadrupole_coupling_size_MHz": 4.32, "highest_NQR_line_MHz": 2.16}, "Na": {"Vzz_1e21_V_per_m2": 1.87, "asymmetry": 0.0, "Vzz_axis": "along c", "isotope": "23Na", "quadrupole_coupling_size_MHz": 4.69, "highest_NQR_line_MHz": 2.35}, "V": {"Vzz_1e21_V_per_m2": -0.48, "asymmetry": 0.0, "isotope": "51V", "quadrupole_coupling_size_MHz": 0.609, "highest_NQR_line_MHz": 0.131}, "O": {"Vzz_1e21_V_per_m2": 1.45, "asymmetry": 0.1, "isotope": "17O", "quadrupole_coupling_size_MHz": 0.898, "highest_NQR_line_MHz": 0.269}}}, "structure": {"cell": {"a": 5.791, "c": 7.457}, "sites": [["Rb", "2a", 0, 0, 0], ["Na", "4d", 0, 0.5, 0.25], ["V", "2b", 0, 0, 0.5], ["O", "8i", 0.1715, 0.1715, 0.3673]], "relaxed_in": "r²SCAN", "starting_structure": "a calculated one from the Alexandria database"}, "ground_state": {"method": "r²SCAN", "program": "dft", "energy_above_hull_meV_per_atom": 8, "magnetic_order": "none"}, "run_times": {"this_property": ["r²SCAN single point with electric field gradients (8 atoms, 7×7×7 k-mesh): 10 s on 4 vCPUs (Intel Xeon)."]}}